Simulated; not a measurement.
{"formula": "C6H10Cl6O2", "space_group": "P2_1/c", "property": "band gap", "method": {"name": "HSE06, without phonons or spin–orbit coupling, but for the values that name the coupling", "program": "dft", "known_error": "In our tests on crystals of molecules or rare-gas atoms, HSE06's gap was 2 to 4.6 eV narrower than our G₀W₀'s and 3.8 narrower than one measured band gap, though 0.3 above one edge of absorption."}, "notes": ["Coordinates of k are in the reciprocal axes of the conventional cell."], "values": {"band_gap_eV": 5.3, "gap_type": "indirect", "valence_top_at": "zone-boundary point k = (0, 0.5, 0)", "conduction_bottom_at": "zone-boundary point k = (0.5, 0, 0)", "least_direct_gap_eV": 5.36, "least_direct_gap_at": "zone-boundary point k = (0.5, 0, 0)", "band_gap_with_spin_orbit_eV": 5.3}, "structure": {"cell": {"a": 5.827, "b": 9.2, "c": 11.951, "beta": 107.53}, "sites": [["C", "4e", 0.0009, 0.1492, 0.0191], ["C", "4e", 0.1744, 0.5477, 0.4498], ["C", "4e", 0.4506, 0.0341, 0.2993], ["H", "4e", 0.078, 0.691, 0.5701], ["H", "4e", 0.0474, 0.2406, 0.0799], ["H", "4e", 0.1015, 0.5102, 0.3587], ["H", "4e", 0.347, 0.6013, 0.4609], ["H", "4e", 0.4059, 0.0509, 0.2049], ["O", "4e", 0.2215, 0.0757, 0.0263], ["Cl", "4e", 0.2334, 0.5211, 0.1409], ["Cl", "4e", 0.3111, 0.6307, 0.8216], ["Cl", "4e", 0.3381, 0.1831, 0.3608]], "relaxed_in": "r²SCAN+rVV10", "starting_structure": "a measured one from the Crystallography Open Database"}, "ground_state": {"method": "r²SCAN+rVV10", "program": "dft", "energy_above_hull_meV_per_atom": 272, "band_gap_eV": 3.88, "magnetic_order": "none"}, "notes_on_the_results": {"notes": ["Spin–orbit coupling doesn't change the gap in r²SCAN on this structure, and so is taken not to change HSE06's.", "The remaining notes are on the crystal's structure and ground state.", "Its volume ends 8% smaller than in the measured structure from which it began. The calculation leaves out thermal and zero-point expansion."]}, "run_times": {"this_property": ["HSE06 single point with band energies (48 atoms, 12 k-points, bands at 6 k-points): 33 s on 32 vCPUs (Intel Xeon).", "r²SCAN single point (48 atoms, 16 k-points): 18 s on 4 vCPUs (Intel Xeon).", "r²SCAN single point (48 atoms, 72 k-points): 15 s on 16 vCPUs (AMD EPYC).", "r²SCAN single point with band energies, 2 runs (48 atoms, 16 k-points): 13 s (bands at 29 k-points) and 20 s (bands at 70 k-points) on 16 vCPUs (Intel Xeon).", "r²SCAN+SOC single point with band energies (48 atoms, 16 k-points, with a search for the band edges over many further k-points): 29 s on 16 vCPUs (Intel Xeon).", "Together these used 39 vCPU-minutes.", "Of these, the runs added for a study of the band edges with spin–orbit coupling (methods run: r²SCAN, r²SCAN+SOC) used 22 vCPU-minutes.", "A calculation may also rest on runs that weren't added for it."]}}